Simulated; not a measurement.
{"formula": "Sr3BiFe2O9", "space_group": "P-3m1", "property": "band gap", "method": {"name": "HSE06, without phonons or spin–orbit coupling", "program": "dft", "known_error": "In our tests HSE06 left no gap in two magnets that are measured to have one of about 1 eV or more."}, "notes": ["The calculation keeps the crystal's symmetry, so it could miss a gap that needs orbitals or charges to order, or atoms to pair.", "The remaining notes are on the crystal's structure and ground state.", "r²SCAN+U can choose the wrong magnetic order, or give one to a crystal that really has none."], "caution": "The crystal's structure or ground state is in some doubt; see the notes after the results.", "structure": {"cell": {"a": 5.624, "c": 6.947}, "sites": [["Sr", "1a", 0, 0, 0], ["Sr", "2d", "1/3", "2/3", 0.3163], ["Bi", "1b", 0, 0, 0.5], ["Fe", "2d", "1/3", "2/3", 0.8438], ["O", "3e", 0.5, 0, 0], ["O", "6i", 0.1711, 0.8289, 0.676]], "relaxed_in": "r²SCAN+U (U = 2.5 eV on Fe)", "starting_structure": "a calculated one from the Alexandria database"}, "values": {"band_gap_eV": 0.0, "sizes_of_the_largest_moments_within_atomic_spheres_μB": {"Fe": 3.77}}, "ground_state": {"method": "r²SCAN+U", "program": "dft", "energy_above_hull_meV_per_atom": 37, "band_gap_eV": 0.0, "band_gap_with_spin_orbit_eV": 0.0, "magnetic_order": "antiferromagnetic"}, "notes_on_the_results": {"notes": ["The remaining notes are on the crystal's structure and ground state.", "The Fe ions lie on a symmetry axis and, by a rough count from the net moment, may have their d level partly filled, and no run started from a Jahn–Teller distortion that alternates from ion to ion. So r²SCAN+U could have missed a gap that needs such a distortion, or an order of the orbitals or charges.", "The ground state's Fermi level lies about 0.5 eV below a gap of about 0.8 eV, with 2 holes between them for every 30 atoms.", "The crystal comes out as a metal with its U, which suits insulators: a U favours moments, and an order of charges or orbitals that would open a gap can be missed."]}, "run_times": {"this_property": ["HSE06 single point with band energies, 2 runs (30 atoms, 50 k-points, bands at 3 k-points, spin-polarised): 77 to 79 s each on 32 vCPUs (AMD EPYC).", "PBEsol+U single point, 2 runs (30 atoms, 9 k-points, spin-polarised): 10 to 11 s each on 4 vCPUs (AMD EPYC).", "PBEsol+U search for the lowest filling of the orbitals (30 atoms, 9 k-points, spin-polarised, light settings): 18 s on 4 vCPUs (AMD EPYC).", "Together these used 86 vCPU-minutes."]}}